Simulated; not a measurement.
{"step": "SiH2I2* → SiH2I* + I*", "covered_by": "(Cp)*, 3 in the cell, or 1.9 a nm²", "abbreviations": {"Cp": "cyclopentadienyl, C5H5"}, "face": "NiSi(111)", "about": "Part of a network of reactions for the thermal atomic layer deposition of NiSi on itself. The slab was cut from the crystal at rev-vdW-DF2's lattice (a = 5.156, b = 3.364, c = 5.600 Å), and is 8.2 Å thick, with its lowest 57% of atoms held and Ni and Si outermost. In rev-vdW-DF2 it had the lowest surface energy, by only 1 to 3%, of 39 endings of 9 low-index faces that aren't polar, each in its smallest cell, at chemical potentials midway between those of the film's equilibria with its two neighbouring solids. In rev-vdW-DF2's tests of this slab with Cl, CO and an adatom, a finer k-mesh than the energies' moved an energy of adsorption by up to 0.01 eV (0.8%), a wider cell (where the site was the same) by 0.009 eV (0.7%), and more held layers by 0.03 eV (2.3%), where the percentages are of those energies' mean size.", "method": "Plane-wave PAW DFT in our DFT code. rev-vdW-DF2 made the structures and vibrations, from starts that learned potentials proposed, and r²SCAN+rVV10, optB88-vdW and RPBE are single points on those structures. optB88-vdW is close kin to rev-vdW-DF2, so their agreement shows little. RPBE has no dispersion, so it binds large fragments too weakly, to the slab and to each other. A star marks what is adsorbed. Energies are electronic, with no zero-point energy unless they say so. PET-MAD ran with D3 dispersion. The slab is Ni56Si64, with its lowest 68 atoms held, in a cell of 1.54 nm² by 25 Å, with a dipole correction. Its k-mesh is 2×2 shifted for structures and 3×3 shifted for energies, which are extrapolated from a Gaussian smearing of 0.2 eV. Each energy had a search for lower electronic states. rev-vdW-DF2's also tested for a magnet, and the other methods have spin only where it found one. In a bond or a structure the slab's atoms are marked (s) and the layer's (l), and z is from the slab's highest atom under the layer alone. Atoms count as bonded within 1.22 times the sum of their covalent radii plus 0.1 Å, and hollows of different stacking aren't told apart. Wavenumbers are with the slab held still, so by the reduced mass the stretch of a bond to one of its atoms is too low, by up to about half where that atom is much the lighter. The layer is held still too, so the stretch of a heavy atom's bond to one of its light atoms can be several times too low. The layer's copies are spectators, and whatever the equation names is added to them. Every structure has that same count, which stay whole on the slab but are arranged anew, and its energy is taken against the layer alone, as its own search arranged it, which needn't be the lowest way. What is added can squeeze the spectators into the rest of a small cell, which can cost more than on a wide face at this coverage. Only a metal atom that is added, bare or in a complex, may bond to spectators, and not if one of its ligands is their like. Any other bond to one counts as another species, and so as another step. Whether such a layer would form, or last at a process's temperature, isn't tested here. Each reactant and product is at its lowest found, in a cell of its own with the whole layer. But SiH2I2* was sought by landing the free molecule, so a lower form may lie behind a barrier. A path may pass through such a form, and the values still count from the given one.", "the_layer_alone_in_rev-vdW-DF2": {"copies_by_their_bonds": {"C to 1 Si (×3)": 3}}, "search": "The learned potential PET-MAD began 18 scans and 40 guesses with the bonds half made, tried tops in 80 further arrangements of the spectators, and refined the lowest. DFT tried 2 of its lowest paths, and a lower one may exist. Moves between sites, of the spectators too, are taken to be faster than the step.", "known_errors": ["Against 15 barriers of small molecules on Ru, Rh, Ir and NiAl, derived from measurements (three are those of functionals that match molecular beams, one of them RPBE), the mean absolute error was 0.41 eV (46% of the mean size) in rev-vdW-DF2, 0.50 (55%) in r²SCAN+rVV10, 0.35 (39%) in optB88-vdW and 0.16 (18%) in RPBE. On average rev-vdW-DF2 put the 7 from the gas 0.56 eV (77%) too low, the 5 splittings on the surface 0.29 eV (31%) too low and the 3 recombinations 0.28 eV (22%) too high. In rev-vdW-DF2, 29 differences between them of over 0.2 eV (0.87 on average) were 58% off, and 86% had the right sign. So rev-vdW-DF2 missed our pass mark (0.2 eV and 25%, with differences under 50% off and 85% right in sign). RPBE met it. Trends between faces are barely tested. No measured case had a halogen, a precursor or a large ligand, or was on Mo or a silicide.", "That check is of clean faces. Among spectators only two values were checked, water's binding among O on Ru and CO's barrier to burning among O on Rh (with 0.44 of a layer, against the measured 0.5), and the mean absolute error was 0.18 eV (20% of the mean size) in rev-vdW-DF2, 0.33 (37%) in r²SCAN+rVV10, 0.18 (21%) in optB88-vdW and 0.27 (30%) in RPBE. These are too few for a pass.", "A lower arrangement may exist. A fragment that is no step's reactant has seldom had such a start.", "Of 161 random states and tops on covered faces, a search twice as long from another seed found one lower by over 0.1 eV for 29 (18%), by 1.12 eV at most, and only a higher one for 25. It found one for 1 of the 2 that had none.", "In 14 random cases with no spin in the narrower cells, VASP's r²SCAN+rVV10 gave the saddles' heights over their two ends within 0.008 eV of this program's on average (1.0% of their mean size), and 0.04 eV at worst."], "outcome": "On the lowest proposed path DFT couldn't converge this step's saddle, so the barrier is only an estimate, which may be too high or too low. The top is no stationary point: DFT relaxed it with its reacting coordinates held where PET-MAD's path was highest, and with springs on any other bond within the adsorbate that was about to part. ", "reaction_energy_eV": {"covered": {"rev-vdW-DF2": -1.78, "r²SCAN+rVV10": -1.99, "optB88-vdW": -1.72, "RPBE": -1.48, "range": "0.51 eV, 29% of their mean size (0.27 eV without RPBE)", "signs": "agree"}, "clean": {"rev-vdW-DF2": -1.49, "r²SCAN+rVV10": -1.64, "optB88-vdW": -1.49, "RPBE": -1.46}}, "entrance": "PET-MAD pressed the molecule through the layer onto the slab and lifted it off in several ways, and DFT relaxed only the highest point of the lowest one or two, with the height of its centre held and springs that keep its bonds from stretching far, which can raise it. A point whose layer then moved by over 0.8 Å is passed over, so the easiest way in may be lower. It lay 3.9 Å from the slab, and at -0.47 eV against the free molecule in rev-vdW-DF2. So no clear barrier over the gas was seen, but the potential may hide one further in. The layer moved by up to 0.5 Å in that relaxation, so a point further in may lie higher.", "in_rev-vdW-DF2": {"apart": {"SiH2I2*": "no bond to the slab", "I*": "I to 1 Si", "SiH2I*": "Si to 1 Si"}, "at_the_top": {"bonds_to_the_slab_Å": {"Si2–Ni(s)": [2.39], "Si2–Si(s)": [2.44], "H3–Ni(s)": [1.54]}, "own_bonds_Å": {"I1–Si2": 2.52, "Si2–H3": 1.74, "Si2–H4": 1.5, "Si2–I5": 2.81}, "bader_charge_e": -0.36, "bader_charges_e": {"I1": -0.49, "Si2": 1.59, "H3": -0.35, "H4": -0.61, "I5": -0.5}, "work_function_eV": {"the_layer_alone": 3.72, "with_it": 4.55}, "wavenumbers_cm-1": "27i 27 30 34 52 67 127 249 307 413 534 660 889 1703 2065", "to_the_nearest_spectators_Å": ["I5–H(l) 3.01", "I5–H(l) 3.01", "I1–H(l) 3.26"], "structure_Å": "I1 0.00 0.00 3.59; Si2 -1.90 0.43 1.99; H3 -1.76 -1.15 1.28; H4 -2.67 1.65 2.40; I5 -3.88 -1.03 3.36; Ni(s) -2.05 -0.64 -0.14; Si(s) -0.68 1.32 0.08; H(l) -6.72 -0.79 2.39; H(l) -2.04 -3.17 2.34; H(l) 2.32 1.88 2.28"}}, "notes": ["On the clean face's lowest proposed path DFT found no saddle, as it only falls towards the products, so there is no top to compare.", "SiH2I2* is bound differently on the clean face (I to 1 Si), so the two faces' values are of unlike states.", "Some of the clean face's values are from a cell of another width.", "Where a top lies below the reactants or the products, the barrier is only the rise to the higher of those.", "In RPBE the reactant lies above the free molecule at this structure, so barriers and rates from that state mean little there."], "doubts": ["Some of these results are doubtful; see the notes after them."], "notes_on_the_results": {"doubts": ["In rev-vdW-DF2 2 of 5 starts of SiH2I2* didn't stay as they were. The lowest of those became SiHI2* + H*, 0.55 eV below the given state, which may be short-lived.", "In rev-vdW-DF2 1 of 3 starts of SiH2I2* on the clean face didn't stay as they were. The lowest of those became SiH2I* + I*, 1.44 eV below the given state, which may be short-lived."]}, "run_times": ["a search for a fragment's layers with the learned potential PET-MAD (200 atoms): 3,803 s on 16 vCPUs (AMD EPYC).", "anneals by molecular dynamics, and relaxations with a learned potential, and not DFT (150 atoms): 98 s on one shared H100.", "relaxations with a learned potential, and not DFT (150 atoms): 2 s on one shared H100.", "rev-vdW-DF2 relaxation of a slab in our DFT code, 4 runs (150 atoms): 101 to 175 s each on 16 vCPUs (AMD EPYC).", "rev-vdW-DF2 single point on a slab in our DFT code, with a search for lower electronic states, 4 runs (150 to 155 atoms): 44 to 1,449 s each on 16 vCPUs (AMD EPYC, Intel Xeon).", "a search for a fragment's poses with the learned potential PET-MAD (125 atoms): 638 s on 16 vCPUs (Intel Xeon).", "a search for a step's saddles with the learned potential PET-MAD, 2 runs (125 to 155 atoms): 2,017 to 2,487 s each on 16 vCPUs (AMD EPYC).", "a search for a fragment's poses among spectators with the learned potential PET-MAD (155 atoms): 2,910 s on 16 vCPUs (AMD EPYC).", "rev-vdW-DF2 search for a saddle and its ends in our DFT code, with the learned potential PET-MAD choosing the steps (155 atoms): 2,838 s on 16 vCPUs (AMD EPYC).", "r²SCAN+rVV10 single point on a slab in our DFT code, with a search for lower electronic states, 2 runs (150 to 155 atoms): 278 to 827 s each on 16 vCPUs (AMD EPYC, Intel Xeon).", "optB88-vdW single point on a slab in our DFT code, with a search for lower electronic states, 2 runs (150 to 155 atoms): 120 to 192 s each on 16 vCPUs (AMD EPYC, Intel Xeon).", "RPBE single point on a slab in our DFT code, with a search for lower electronic states, 2 runs (150 to 155 atoms): 248 to 289 s each on 16 vCPUs (Intel Xeon).", "rev-vdW-DF2 force constants of an adsorbate by finite differences in our DFT code (155 atoms): 2,297 s on 16 vCPUs (Intel Xeon)."]}